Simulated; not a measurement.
{"property": "adsorption energy", "adsorbate": "ZrCp(NMe2)3", "adsorbate_name": "(cyclopentadienyl)tris(dimethylamido)zirconium", "adsorbate_formula": "C11H23N3Zr", "surface": "bare hexagonal La₂O₃(0001)", "series": ["Adsorption of compounds of Zr on bare hexagonal La₂O₃(0001), changing the ligands", "Adsorption of ZrCp(NMe2)3 on bare oxides, changing the oxide"], "definition": "The energy of the slab with one adsorbate, less those of the relaxed clean slab and the free adsorbate, so that a negative one means binding. It has no zero-point, thermal or spin–orbit term.", "method": "Plane-wave PAW DFT, with a dipole correction and Gaussian smearing of 0.01 eV, extrapolated to none. r²SCAN+rVV10 relaxed the slabs at a cutoff of 570 eV with the Γ point. rev-vdW-DF2, RPBE-D3, HSE06-D3 and ωB97M-V are self-consistent single points on those structures, at 510 eV (570 for ωB97M-V). D3 is the dftd3 library's, with zero damping for RPBE and Becke–Johnson damping for HSE06. The free adsorbate is in a box, at Γ, relaxed from a conformer that the learned potential OrbMol chose. The DFT code's cutoffs are the middle of a smooth edge, and its single points have its search for lower electronic states. The slab's runs have no spin, and that with the adsorbate was tested for a magnetic state.", "slab": "The slab was cut from the bulk crystal, with 2 layers of five planes, of which the lowest is held. Its back is bare and relaxed. Its cell has 54 O and 36 La, and one adsorbate on one side, which is 0.83 per nm².", "search": "The learned potential PET-MAD with D3 and another learned potential proposed poses from 240 starts and 48 further moves. DFT took a few steps in 12 trials, and went on to relax 2. The search was for the whole molecule, and didn't look for its reactions, whose products may lie much lower. A further search with PET-MAD, from 80 more starts, let the molecule's ligands slip on its metal, and DFT's trials include its best whole poses. Starts were put in contact, so a barrier may lie between the gas and a structure here.", "known_errors": "Against 25 measured energies of small molecules on bare MgO, TiO₂ and ZnO, r²SCAN+rVV10 passed our check. It missed them by 0.12 eV on average (20% of their mean), always binding too strongly, and changes between like cases by 0.08 eV (23%). The other methods' errors in the energies were 9% in rev-vdW-DF2, 17% in RPBE-D3, 24% in HSE06-D3 and 19% in ωB97M-V. None of those adsorbates had Zr, so this case counts as unchecked. In 76 adsorptions of molecules on silicon and, less often, its oxide and nitride, mostly weak ones, the mean differences from our values corrected to CCSD(T) were 8% (0.05 eV) for r²SCAN+rVV10, 10% for rev-vdW-DF2, 12% for ωB97M-V, 15% for RPBE-D3 and 17% for HSE06-D3. In 70 random cases, two searches that were at least as thorough as this one differed by over 0.05 eV in five (by up to 1.2 eV, or about 50%), and in a sixth only one of them found a minimum with the molecule whole. So a lower structure is missed in a few per cent or more. In 25 cases, 1.3 to 2 times the area moved the energy by 0.02 eV on average (1%), and 0.19 at most. In 27 cases on nine crystalline faces, a slab half as thick again moved it by 0.01 eV on average (1%) and 0.08 at most, but on rutile TiO₂(110) the thickness moved it by up to 0.3 eV (12%).", "adsorption_energy_eV": {"r²SCAN+rVV10": -2.36, "rev-vdW-DF2": -1.85, "RPBE-D3": -1.75, "HSE06-D3": -2.84, "ωB97M-V": -2.45}, "agreement": "The 5 functionals agree on the sign. They span 1.09 eV, or 46% of r²SCAN+rVV10's value.", "log10_of_the_desorption_rate_per_s": {"about": "Only an estimate, which takes the binding energy for the barrier. Its prefactor of 1e16 per second is assumed, and could be off by two or three powers of ten. Each 0.1 eV of error in the energy is about another, and r²SCAN+rVV10 mostly binds too strongly, so the true rate is probably higher, and may lie outside the range. A reaction may come first.", "150 °C": {"r²SCAN+rVV10": -12, "range_over_the_functionals": [-18, -5]}, "300 °C": {"r²SCAN+rVV10": -5, "range_over_the_functionals": [-9, 1]}}, "in_r²SCAN+rVV10": {"geometry": {"about": "A bond here is a distance within 0.4 Å of the sum of two covalent radii, or 0.3 Å with H.", "binding": "Its Zr is bonded to 1 O of the surface; 3 of its N are each bonded to 1 La of the surface.", "bonds_to_the_surface": {"adsorbate Zr (which had bonds to 5 C and 3 N) to surface O (which had bonds to 3 La)": {"ang": [2.09], "bond_index_ICOBI": [0.71]}, "adsorbate N (which had bonds to 2 C and 1 Zr) to surface La (which had bonds to 6 O)": {"ang": [2.73, 2.75, 2.77], "bond_index_ICOBI": [0.31, 0.3, 0.28]}}, "height_of_its_lowest_N_over_the_outermost_O_ang": 2.13, "its_most_changed_bonds_free_and_adsorbed_ang": {"Zr–N": [[2.061, 2.199], [2.061, 2.199], [2.073, 2.205]], "Zr–C": [[2.561, 2.678], [2.536, 2.651], [2.567, 2.65], [2.588, 2.655]], "C–N": [[1.445, 1.458], [1.446, 1.457], [1.442, 1.451], [1.444, 1.451]]}, "largest_move_in_the_slab_but_for_H_ang": {"O": 0.47}, "shortest_distance_to_its_periodic_images_ang": 4.52}, "parts_of_the_energy_eV": {"straining_the_slab": 0.6, "straining_the_adsorbate": 1.55, "between_its_periodic_images_without_the_slab": -0.02, "joining_the_two_in_those_shapes": -4.49}, "rVV10's_term_within_the_whole_eV": -1.07, "bader_charges_e": {"net_on_the_adsorbate's_atoms": -0.1, "at_its_closest_bonds_before_and_after": {"adsorbate Zr (which had bonds to 5 C and 3 N)": [2.31, 2.36], "surface O (which had bonds to 3 La)": [-1.38, -1.35], "adsorbate N (which had bonds to 2 C and 1 Zr)": [-1.25, -1.23], "surface La (which had bonds to 6 O)": [2.09, 2.08]}}, "dipole_of_the_free_adsorbate_debye": 0.41, "shift_of_the_vacuum_level_on_adsorption_eV": -0.13, "other_relaxed_structures": [{"binding": "Its Zr is bonded to 1 O of the surface; 2 of its N are each bonded to 1 La of the surface.", "closest_bonds": ["adsorbate Zr (which had bonds to 5 C and 3 N) to surface O (which had bonds to 3 La), 2.17 Å", "adsorbate N (which had bonds to 2 C and 1 Zr) to surface La (which had bonds to 6 O), 2.79 Å"], "energy_from_the_same_zero_eV": -1.79}], "structure": {"about": "In Å, from the slab's nearest atom, with z along the outward normal.", "cell_ang": [[11.786, 0.0, 0.0], [-5.893, 10.207, 0.0], [0.0, 0.0, 34.0]], "adsorbate": ["Zr 0.04 -0.03 2.09", "C -0.64 -1.04 4.44", "C -0.99 0.33 4.50", "C 0.20 1.08 4.49", "C 1.29 0.18 4.42", "C 0.76 -1.13 4.42", "H -1.32 -1.88 4.46", "H -1.99 0.73 4.58", "H 0.27 2.15 4.55", "H 2.34 0.43 4.41", "H 1.33 -2.04 4.41", "C -2.74 0.83 1.81", "N -2.08 -0.47 1.72", "C -2.93 -1.47 2.33", "H -3.73 0.78 1.34", "H -2.89 1.17 2.85", "H -2.17 1.61 1.30", "H -3.88 -1.58 1.77", "H -3.22 -1.23 3.37", "H -2.45 -2.45 2.33", "C 2.84 -1.82 2.15", "N 1.49 -1.63 1.65", "C 0.72 -2.87 1.80", "H 2.88 -2.23 3.17", "H 3.39 -2.53 1.51", "H 3.39 -0.88 2.13", "H 1.23 -3.69 1.27", "H 0.61 -3.18 2.85", "H -0.29 -2.77 1.38", "C 0.06 3.31 2.21", "N 0.63 2.06 1.74", "C 2.07 2.09 1.94", "H 0.33 4.15 1.54", "H 0.42 3.59 3.21", "H -1.03 3.26 2.24", "H 2.53 2.92 1.38", "H 2.34 2.23 3.00", "H 2.55 1.16 1.59"], "nearest_atoms_of_the_slab": ["O 0.00 0.00 0.00", "O 2.00 3.47 -0.78", "O -4.02 0.00 -0.80", "O 1.98 -3.48 -0.90", "O -1.98 3.41 -0.39", "O -1.99 -3.40 -0.36", "O 3.91 0.01 -0.37", "La 1.95 -1.15 -0.99", "La -1.99 -1.12 -0.95", "La 0.01 2.27 -0.95", "La -0.09 -4.57 -1.09", "La -3.95 2.34 -1.08", "La 3.97 2.24 -1.08", "O 5.87 -3.40 -0.34", "La 4.00 -4.59 -1.10", "La 1.95 5.76 -1.08", "La -5.99 -1.17 -1.08", "O -0.02 -6.80 -0.36", "O -1.78 1.13 -2.46", "O -0.14 -2.09 -2.46"]}}, "orbital_levels_from_the_vacuum_eV": {"about": "A thin slab's edges differ from a thick crystal's, and may be those of either face. An empty level within 1.2 eV of the vacuum is left out.", "r²SCAN+rVV10": {"clean_slab_over_the_whole_zone": {"highest_filled": -5.74, "lowest_empty": -1.34}, "free_adsorbate": {"highest_filled": -4.51}, "clean_slab_on_the_mesh": {"highest_filled": -5.81, "lowest_empty": -1.34}, "with_the_adsorbate_on_the_mesh": {"highest_filled": -5.22, "lowest_empty": -1.29, "shares_of_those_on_the_adsorbate": [0.88, 0.5]}}, "HSE06": {"clean_slab_over_the_whole_zone": {"highest_filled": -6.36}, "free_adsorbate": {"highest_filled": -5.11}, "clean_slab_on_the_mesh": {"highest_filled": -6.44}, "with_the_adsorbate_on_the_mesh": {"highest_filled": -5.75, "shares_of_those_on_the_adsorbate": [0.91]}}}, "runs_below": "They are those on the slab with its adsorbate, and any that ran out of memory. The references' had like inputs, and are left out with their warnings. The first steps were stopped after six on purpose, which the DFT code can call a failure.", "run_times": ["run in the DFT code that needed more memory, 4 runs: 65 to 947 s each on 8 vCPUs (AMD EPYC).", "relaxations with a learned potential, and not DFT (128 atoms): 23 s on one shared H100.", "search for poses with the learned potential PET-MAD-S 1.6.0 and D3, 2 runs (128 atoms): 1,646 to 2,543 s each on 16 vCPUs (AMD EPYC, Intel Xeon).", "r²SCAN+rVV10 first steps from several poses in the DFT code, 3 runs (128 atoms): 378 to 663 s each on 8 vCPUs (AMD EPYC, Intel Xeon).", "r²SCAN+rVV10 relaxation, 2 runs (128 atoms): 196 to 443 s each on 8 vCPUs (AMD EPYC, Intel Xeon).", "r²SCAN+rVV10 single point, 2 runs (128 atoms): 151 to 283 s each on 16 vCPUs (AMD EPYC, Intel Xeon).", "rev-vdW-DF2 and RPBE single points (128 atoms): 68 s on 8 vCPUs (AMD EPYC).", "HSE06 single point (128 atoms): 559 s on 8 vCPUs (Intel Xeon).", "ωB97M-V single point (128 atoms): 712 s on 16 vCPUs (AMD EPYC)."]}